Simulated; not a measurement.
{"formula": "C13H9CdN5S5", "space_group": "P-1", "property": "relaxed structure and formation energy", "method": {"name": "r²SCAN+rVV10", "program": "dft", "known_error": "On molecular and organic crystals with hydrogen in our tests, none with a Hubbard U, it put 14 formation energies 0.1 eV per atom below their measured enthalpies, and made volumes 5% too small, on average. Its competing phases and elements may have used any of our builds. Put on one zero, their energies agreed within 0.13 meV per atom in nine of ten, but about one magnetic run in fifty ended in another state."}, "notes": ["The hull is built from a list of measured and predicted phases of these elements, in the same method. Most of those were relaxed by a learned potential and then loosely by DFT, which in a few left the potential's cell as it was.", "The formation energy leaves out zero-point energy, which matters with so much hydrogen, and in our tests those of compounds rich in N–H bonds lay 0.06 to 0.19 eV per atom below their measured enthalpies.", "An organic compound can lie far above the hull and still keep, since its bonds change only over high barriers.", "The groups are judged by their atoms' distances, and leave out bonds to metals.", "A label such as C1 counts that element's sites, in the structure's order.", "The formation energy is relative to hcp Cd, graphite, N₂ molecules, H₂ molecules and orthorhombic S₈.", "Our list of phases has no other structure of this formula, so none was compared.", "The gap in r²SCAN+rVV10 is typically 20 to 30% too narrow, by our tests."], "structure": {"cell": {"a": 8.02, "b": 10.531, "c": 11.626, "alpha": 80.63, "beta": 74.51, "gamma": 71.71}, "sites": [["Cd", "2i", 0.1859, 0.2055, 0.4551], ["C", "2i", 0.0432, 0.7906, 0.154], ["C", "2i", 0.0577, 0.8255, 0.913], ["C", "2i", 0.0611, 0.4722, 0.6275], ["C", "2i", 0.0822, 0.2103, 1.0017], ["C", "2i", 0.145, 0.9222, 0.3868], ["C", "2i", 0.1875, 0.8285, 0.0758], ["C", "2i", 0.1943, 0.8464, 0.9539], ["C", "2i", 0.376, 0.5428, 0.3379], ["C", "2i", 0.3746, 0.9423, 0.6235], ["C", "2i", 0.4078, 0.399, 0.8311], ["C", "2i", 0.4078, 0.6271, 0.4047], ["C", "2i", 0.4703, 0.3013, 0.6502], ["C", "2i", 0.4664, 0.5306, 0.2185], ["N", "2i", 0.0713, 0.8479, 0.4497], ["N", "2i", 0.0901, 0.227, 0.8843], ["N", "2i", 0.124, 0.3779, 0.5721], ["N", "2i", 0.3055, 0.0571, 0.6046], ["N", "2i", 0.3799, 0.318, 0.7642], ["H", "2i", 0.0312, 0.7755, 0.2501], ["H", "2i", 0.059, 0.8365, 0.8186], ["H", "2i", 0.2906, 0.8451, 0.1108], ["H", "2i", 0.3054, 0.8747, 0.89], ["H", "2i", 0.2734, 0.2721, 0.8025], ["H", "2i", 0.2775, 0.4884, 0.3783], ["H", "2i", 0.3367, 0.6405, 0.4969], ["H", "2i", 0.4402, 0.2305, 0.6068], ["H", "2i", 0.4397, 0.4683, 0.1641], ["S", "2i", 0.0263, 0.3998, 0.2915], ["S", "2i", 0.2562, 0.0199, 0.2977], ["S", "2i", 0.269, 0.2286, 0.047], ["S", "2i", 0.2764, 0.4195, 0.9783], ["S", "2i", 0.4701, 0.7825, 0.6525]], "relaxed_in": "r²SCAN+rVV10", "before_relaxation": {"source": "a measured one from the Crystallography Open Database", "space_group": "P-1", "cell": {"a": 8.493, "b": 10.509, "c": 11.826, "alpha": 81.38, "beta": 73.21, "gamma": 70.39}, "sites": [["Cd", "2i", 0.1855, 0.1996, 0.4546], ["C", "2i", 0.0277, 0.7863, 0.1503], ["C", "2i", 0.0413, 0.8169, 0.9167], ["C", "2i", 0.0603, 0.4737, 0.6224], ["C", "2i", 0.0934, 0.2135, 0.9992], ["C", "2i", 0.1364, 0.9193, 0.382], ["C", "2i", 0.1656, 0.8184, 0.0725], ["C", "2i", 0.1723, 0.834, 0.9535], ["C", "2i", 0.3815, 0.5535, 0.3339], ["C", "2i", 0.384, 0.9424, 0.6237], ["C", "2i", 0.4045, 0.3972, 0.8304], ["C", "2i", 0.4138, 0.6318, 0.4023], ["C", "2i", 0.4637, 0.3044, 0.6483], ["C", "2i", 0.4712, 0.5395, 0.2166], ["N", "2i", 0.0573, 0.8516, 0.4375], ["N", "2i", 0.1013, 0.2291, 0.8834], ["N", "2i", 0.1218, 0.3778, 0.5706], ["N", "2i", 0.3085, 0.051, 0.5994], ["N", "2i", 0.3759, 0.3211, 0.7615], ["H", "2i", 0.024, 0.7749, 0.2305], ["H", "2i", 0.0439, 0.8256, 0.8368], ["H", "2i", 0.2527, 0.8294, 0.0994], ["H", "2i", 0.2642, 0.8558, 0.8987], ["H", "2i", 0.293, 0.291, 0.79], ["H", "2i", 0.2986, 0.5097, 0.3669], ["H", "2i", 0.3536, 0.6414, 0.4814], ["H", "2i", 0.4418, 0.2495, 0.6038], ["H", "2i", 0.4478, 0.4878, 0.1699], ["S", "2i", 0.0305, 0.3924, 0.2988], ["S", "2i", 0.2556, 0.0108, 0.2997], ["S", "2i", 0.2739, 0.2267, 0.0401], ["S", "2i", 0.2765, 0.418, 0.978], ["S", "2i", 0.4921, 0.7865, 0.6591]]}}, "values": {"formation_energy_eV_per_atom": 0.046, "energy_above_hull_meV_per_atom": 249, "cohesive_energy_eV_per_atom": 4.86, "band_gap_eV": 2.45, "gap_is_direct": true, "least_direct_gap_eV": 2.45, "density_g_per_cm3": 1.88, "volume_Å3_per_atom": 13.56, "magnetic_order": "none", "covalent_groups_of_non_metals_per_formula_unit": {"C10H9N2S2": 1, "CNS": 3}, "dimensions_of_bonding": 2, "is_polar": false, "nearest_neighbours_Å": {"N–H": 1.07, "C–H": 1.08, "C–N": 1.17, "C–S": 1.63, "Cd–N": 2.26}, "neighbours": {"Cd": "3 N (1 at 2.26, 1 at 2.30 and 1 at 2.33 Å) and 3 S (1 at 2.72, 1 at 2.74 and 1 at 2.80 Å) [CdN₃S₃ octahedron, angles 84 to 97°]", "C1 and C12": "1 H at 1.08 Å, 1 N at 1.33 to 1.34 Å and 1 C at 1.38 to 1.39 Å (N–C–C 120 to 122°)", "C2, C6, C7, C8, C11 and C13": "1 H at 1.08 Å and 2 C at 1.38 to 1.39 Å (C–C–C 118 to 120°)", "C3, C5 and C9": "1 N at 1.17 Å and 1 S at 1.63 to 1.64 Å (N–C–S 177 to 179°)", "C4 and C10": "1 N at 1.33 to 1.35 Å, 1 C at 1.39 Å (N–C–C 120 to 123°) and 1 S at 1.76 to 1.79 Å", "N1, N3 and N4": "1 C at 1.17 Å and 1 Cd at 2.26 to 2.33 Å (C–N–Cd 140 to 167°)", "N2": "2 C at 1.33 Å (119° apart)", "N5": "1 H at 1.07 Å and 2 C at 1.34 and 1.35 Å (C–N–C 123°)", "H1, H2, H3, H4, H6, H7, H8 and H9": "1 C at 1.08 Å", "H5": "1 N at 1.07 Å, facing 1 N at 1.68 Å (N–H···N 167°)", "S1, S2 and S5": "1 C at 1.63 to 1.64 Å and 1 Cd at 2.72 to 2.80 Å (C–S–Cd 95 to 100°)", "S3 and S4": "1 C at 1.76 to 1.79 Å and 1 S at 2.05 Å (C–S–S 103 to 104°)"}, "lowest_mixture_of_other_formulas": [{"formula": "(NH4)2S5", "space_group": "P2_1/c", "share_of_atoms": 0.364, "formation_energy_eV_per_atom": -0.3, "structure_is_from": "the Materials Project"}, {"formula": "C", "share_of_atoms": 0.354}, {"formula": "C3H6N6", "space_group": "P2_1/c", "share_of_atoms": 0.197, "formation_energy_eV_per_atom": -0.23}, {"formula": "CdS", "space_group": "P6_3mc", "share_of_atoms": 0.061, "formation_energy_eV_per_atom": -0.786, "structure_is_from": "the Materials Project"}, {"formula": "N2", "space_group": "P4_2/mnm", "share_of_atoms": 0.024, "formation_energy_eV_per_atom": -0.047, "structure_is_from": "the Materials Project"}], "energy_above_that_mixture_meV_per_atom": 249}, "measured": ["The calculation began from the structure of COD 7214934 (Jia et al., CrystEngComm, 2012, doi:10.1039/c2ce26164b)."], "notes_on_the_results": {"notes": ["DFT reaches this structure both by itself and after a learned potential has taken the relaxation's first steps. No distortion of lower symmetry was looked for, except any that an order of spins or orbitals brings, so the crystal may be unstable against one.", "Its volume ends 6% smaller than in the measured structure from which it began. The calculation leaves out thermal and zero-point expansion.", "The strongest bonds, judged by their lengths, form layers and separate C₁₀H₉N₂S₂ groups, and the shortest contact between those is N–H at 2.40 Å. Between atoms other than H it is C–N at 2.94 Å.", "No moments survive from a start with parallel spins.", "The band gap is direct, at a point near k = (0.18, 0.28, 0.23). The conduction bands are as low at the zone-boundary point k = (0, 0.5, 0), to within 0.01 eV. Here k is in the reciprocal axes of the conventional cell."]}, "run_times": {"relaxation_and_ground_state": ["The learned potential PET-MAD, first guess at the structure, which DFT may not use (66 atoms): 1.8 min on 4 vCPUs (AMD EPYC).", "r²SCAN+rVV10 single point, 2 runs (66 atoms, 12 k-points, spin-polarised): 20 to 22 s each on 16 vCPUs (AMD EPYC).", "r²SCAN+rVV10 relaxation, 5 runs (66 atoms): from 14 s (12 k-points, 2 steps) to 54 s (12 k-points, 13 steps) on 16 vCPUs (AMD EPYC), summing to 2.9 min.", "r²SCAN+rVV10 single point with band energies, 3 runs (66 atoms, 12 k-points): from 20 s (bands at 15 k-points) to 41 s (bands at 74 k-points) on 16 vCPUs (AMD EPYC), summing to 97 s.", "Together these used 90 vCPU-minutes."]}}